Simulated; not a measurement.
{"formula": "CuNpO2(TeO3)2", "space_group": "P-1", "property": "magnetic ground state among collinear orders", "method": {"name": "r²SCAN+rVV10", "program": "dft", "known_error": "On compounds of Ce, Yb and the actinides in our tests, it told rightly whether a magnet has a net moment or is an antiferromagnet in 29 of 41, and gave moments to 30 of 43 that have no magnetic order."}, "notes": ["The moments are spins alone, and a site's is that within a sphere whose radius is about 0.4 of its atom's shortest bond.", "A label such as O3 counts that element's sites, in the structure's order.", "The values with spin–orbit coupling rest on a further run, with no atom moved and the spins started along c. All the others leave it out. A small change in an actinide's spin doesn't show that the coupling matters little.", "r²SCAN binds monovalent Cu in oxides too weakly against divalent Cu and the metal, by about 0.1 eV for each Cu atom in our test against measurement. So it makes Cu₂O unstable against CuO and Cu, though the real one is stable.", "A partly filled 5f shell has several states in r²SCAN, and a calculation can end in one that is up to 0.1 eV per atom above the lowest, with another gap and another ranking of the magnetic orders.", "The moments on neptunium are the spins alone, without the orbital moment, which opposes the spin and is usually as large or larger. The real moments on neptunium, and their order, may be quite different, or they may vanish.", "r²SCAN puts the filled 5f levels of neptunium too high and the empty ones too low, so the real gap may be much wider than r²SCAN's, as it was by 1.5 to 2 eV in our tests of three dioxides."], "caution": "Some of these results are doubtful; see the notes after them.", "structure": {"cell": {"a": 4.934, "b": 5.269, "c": 7.072, "alpha": 78.63, "beta": 82.19, "gamma": 83.22}, "sites": [["Cu", "1a", 0, 0, 0], ["Np", "1b", 0, 0, 0.5], ["Te", "2i", 0.4834, 0.5362, 0.2405], ["O", "2i", 0.1309, 0.062, 0.7242], ["O", "2i", 0.2063, 0.3076, 0.3045], ["O", "2i", 0.3153, 0.7532, 0.036], ["O", "2i", 0.3476, 0.7275, 0.4442]], "relaxed_in": "r²SCAN+rVV10", "starting_structure": "a calculated one from the Alexandria database"}, "values": {"magnetic_order": "antiferromagnetic", "kind_of_order_is_decided_in_this_method": true, "net_moment_μB_per_formula_unit": 0.0, "site_moments_μB": {"Cu": [0.64, -0.64], "Np": [0.97, -0.97], "O3": [0.06, -0.06]}, "with_spin_orbit": {"sizes_of_spin_moments_μB": {"Cu": 0.64, "Np": 0.91}}, "without_it_on_the_same_k_points": {"sizes_of_spin_moments_μB": {"Cu": 0.64, "Np": 0.97}}, "list_of_orders": [{"order": "the ground state's order (spins opposed in none of the Cu–Np pairs at 3.54 Å, none of the Cu–Cu pairs at 4.93 Å and all at 5.27 Å)", "energy_meV_per_magnetic_atom": -0.9}, {"order": "spins opposed in none of the Cu–Np pairs at 3.54 Å, all of the Cu–Cu pairs at 4.93 Å and all at 5.27 Å", "energy_meV_per_magnetic_atom": -0.8}, {"order": "spins opposed in none of the Cu–Np pairs at 3.54 Å, all of the Cu–Cu pairs at 4.93 Å and none at 5.27 Å", "energy_meV_per_magnetic_atom": -0.4}, {"order": "parallel spins", "energy_meV_per_magnetic_atom": 0}, {"order": "Cu opposed to Np (spins opposed in all of the Cu–Np pairs at 3.54 Å, none of the Cu–Cu pairs at 4.93 Å and none at 5.27 Å)", "energy_meV_per_magnetic_atom": 25}]}, "ground_state": {"method": "r²SCAN+rVV10", "program": "dft", "energy_above_hull_meV_per_atom": 45}, "notes_on_the_results": {"notes": ["By their coarse meshes of k-points, the list's energies can be several meV off.", "Spins are parallel out to 4.93 Å, and opposed in all of the Cu–Cu pairs at 5.27 Å and in all of the Np–Np pairs at 5.27 Å. The spins form alternating (010) layers, 5.1 Å apart.", "This is the lowest state found from 19 collinear starts. The list's distances and energies, per Cu or Np atom, are from rougher runs with fewer k-points, on the structure relaxed from parallel spins. With the full k-points, and relaxed only where that promised a gain, this state lies 0.9 meV per Cu or Np atom below parallel spins. Relaxing this order promised next to no gain, so its structure is the one to which the parallel start relaxed. The list leaves out further states, from +14.2 up."]}}